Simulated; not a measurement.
{"formula": "NaF", "space_group": "Fm-3m", "property": "relaxed structure and ground state", "method": {"name": "PBE+D3", "program": "dft", "in_general": "The crystal is relaxed with density functional theory in a plane-wave PAW code, using PBE+D3, with spin. That is PBE, a GGA functional, with the D3(BJ) correction for dispersion forces. DFT starts from a learned potential's guess (PET-MAD or PET-OMat) where that lies near the starting structure, and from the starting structure too where the guess goes far. A few collinear magnetic orders are tried wherever a moment survives, and the relaxation keeps the starting symmetry unless such an order lowers it. All this is at 0 K, for perfectly ordered crystals, without zero-point energy, spin–orbit coupling or a Hubbard U."}, "values": {"volume_Å3_per_atom": 12.39, "density_g_per_cm3": 2.81, "formation_energy_eV_per_atom": -2.798, "band_gap_eV": 6.34, "least_direct_gap_eV": 6.34, "magnetic_order": "none"}, "structure": {"cell": {"a": 4.628}, "sites": [["Na", "4a", 0, 0, 0], ["F", "4b", 0.5, 0.5, 0.5]], "relaxed_in": "PBE+D3", "starting_structure": "a measured one from the Crystallography Open Database", "before_relaxation": {"space_group": "Fm-3m", "cell": {"a": 4.634}, "sites": [["Na", "4a", 0, 0, 0], ["F", "4b", 0.5, 0.5, 0.5]]}}, "measured": ["Measured at 303 K: a = 4.634 Å (Deshpande, Acta Crystallographica, 1961; COD 9007457). The relaxed volume is 0.4% smaller."], "notes_on_the_results": {"notes": ["Relaxed NaF: space group Fm-3m, 2 atoms in the primitive cell, 12.39 Å³ per atom, 2.81 g/cm³", "Neighbours: Na has 6 F at 2.31 Å [NaF₆ octahedron]. F has 6 Na at 2.31 Å. The shortest Na–Na distance is 3.27 Å.", "Formation energy: −2.798 eV per atom, from bcc Na (space group Im-3m) and F₂ molecules.", "Magnetism: no moments survive from a start with parallel spins.", "Band gap (PBE+D3): 6.34 eV, direct, at Γ."]}, "run_times": {"this_calculation": ["PBE+D3 single point, 2 runs (2 atoms): 1 s (7×7×7 k-mesh, spin-polarised) and 1 s (12×12×12 k-mesh) on 4 vCPUs (Intel Xeon).", "PBE+D3 relaxation (2 atoms, 7×7×7 k-mesh, 4 steps): 7 s on 4 vCPUs (Intel Xeon).", "PBE+D3 single point with band energies, 2 runs (2 atoms, 7×7×7 k-mesh): 1 s (bands at 83 k-points) and 1 s (bands at 2 k-points) on 4 vCPUs (Intel Xeon).", "s-dftd3, D3 dispersion energies at several volumes (2 atoms): 1 s on 4 vCPUs (AMD EPYC).", "Together these used 48 vCPU-seconds."]}}